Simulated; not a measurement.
{"formula": "Ba2MnIrO6", "space_group": "Fm-3m", "property": "phonon spectrum", "method": {"name": "harmonic phonons by finite displacements in r²SCAN+U", "program": "The DFT code for the forces and phonopy 4.13 for the interpolation, with our own scripts for the force constants and sums", "known_error": "In our tests of r²SCAN on magnetic insulators, mostly with a U, the highest optical frequency at Γ, without any longitudinal shift, was typically 1% from the measured one and at worst 35% (17 crystals), and the entropy, which lacks the spins' part, up to 22% too low (4)."}, "notes": ["The force constants are from frozen waves at 3 distinct wavevectors, on a superlattice that is at least 11 Å across.", "The sums over the modes are given whether or not the crystal survives to each temperature, and leave out anharmonicity, thermal expansion and the spins' part.", "The forces are those of its calculated ferrimagnetic order at 0 K.", "An instability between the calculated wavevectors could be missed, as could a weak one to a uniform strain.", "The Debye temperature is that of a Debye spectrum with the same mean frequency, and can lie far from the usual one, which rests on the sound waves.", "The dispersion's lines are in the reciprocal axes of the conventional cell, and run from Γ up to the wave that doubles the primitive cell. A point with * is interpolated, which is least sure for the lowest branches, and can make a real mode imaginary. Without the LO–TO splitting, its longitudinal modes may be too low at ζ = 0, and any interpolated point is less sure.", "The values leave out spin–orbit coupling.", "The remaining notes are on the crystal's structure and ground state.", "With spin–orbit coupling a gap in r²SCAN+U is usually too narrow, so it needn't be nearer the real one than the gap without.", "The magnetic orders were compared without spin–orbit coupling, which is strong on Ir, and can change which is lowest.", "r²SCAN+U can choose the wrong magnetic order, or give one to a crystal that really has none."], "caution": "Some of these results are doubtful; see the notes after them.", "values": {"has_imaginary_modes": false, "highest_frequency_cm-1": 693, "optical_frequencies_at_gamma_cm-1": [88, 88, 88, 100, 100, 100, 115, 115, 115, 126, 126, 126, 141, 141, 141, 270, 270, 270, 359, 359, 359, 515, 515, 575, 575, 575, 665], "frequencies_at_zone_boundary_cm-1": {"L": [78, 78, 89, 89, 93, 100, 122, 122, 127, 134, 155, 157, 157, 182, 182, 205, 214, 214, 277, 277, 342, 342, 366, 387, 521, 521, 572, 572, 678, 686], "X": [88, 88, 88, 90, 90, 113, 113, 117, 134, 134, 138, 140, 182, 201, 201, 201, 213, 213, 276, 276, 327, 327, 356, 401, 522, 572, 572, 585, 587, 663]}, "dispersion_cm-1": {"(ζ, 0, 0)": {"ζ = 0": [0, 0, 0, 88, 88, 88, 100, 100, 100, 115, 115, 115, 126, 126, 126, 141, 141, 141, 270, 270, 270, 359, 359, 359, 515, 515, 575, 575, 575, 665], "ζ = 1/2*": [66, 66, 93, 101, 101, 103, 109, 119, 119, 131, 131, 142, 142, 144, 176, 177, 193, 193, 271, 271, 304, 351, 351, 382, 524, 530, 577, 577, 594, 682], "ζ = 1": [88, 88, 88, 90, 90, 113, 113, 117, 134, 134, 138, 140, 182, 201, 201, 201, 213, 213, 276, 276, 327, 327, 356, 401, 522, 572, 572, 585, 587, 663]}, "(ζ, ζ, 0)": {"ζ = 0": [0, 0, 0, 88, 88, 88, 100, 100, 100, 115, 115, 115, 126, 126, 126, 141, 141, 141, 270, 270, 270, 359, 359, 359, 515, 515, 575, 575, 575, 665], "ζ = 1/2*": [63, 81, 92, 100, 101, 107, 115, 126, 131, 143, 145, 150, 161, 181, 186, 196, 210, 223, 252, 278, 323, 345, 364, 389, 517, 534, 568, 583, 639, 686], "ζ = 1": [88, 88, 88, 90, 90, 113, 113, 117, 134, 134, 138, 140, 182, 201, 201, 201, 213, 213, 276, 276, 327, 327, 356, 401, 522, 572, 572, 585, 587, 663]}, "(ζ, ζ, ζ)": {"ζ = 0": [0, 0, 0, 88, 88, 88, 100, 100, 100, 115, 115, 115, 126, 126, 126, 141, 141, 141, 270, 270, 270, 359, 359, 359, 515, 515, 575, 575, 575, 665], "ζ = 1/4*": [49, 49, 92, 102, 104, 104, 105, 118, 118, 125, 128, 128, 142, 149, 149, 190, 190, 191, 263, 263, 304, 354, 354, 378, 520, 520, 573, 573, 616, 686], "ζ = 1/2": [78, 78, 89, 89, 93, 100, 122, 122, 127, 134, 155, 157, 157, 182, 182, 205, 214, 214, 277, 277, 342, 342, 366, 387, 521, 521, 572, 572, 678, 686]}}, "density_of_states": {"bin_width_cm-1": 40, "percent_of_modes": [0, 4, 20, 18, 12, 7, 6, 3, 6, 5, 0, 0, 2, 4, 7, 2, 3, 2]}, "mean_frequency_cm-1": 265, "mean_frequency_by_element_cm-1": {"Ba": 104, "Mn": 171, "Ir": 185, "O": 347}, "debye_temperature_of_the_mean_frequency_K": 508, "widest_gap_cm-1": 111, "branch_groups": [{"branches": 18, "range_cm-1": [0, 227], "kinetic_energy_percent": {"O": 39, "Ba": 33, "Mn": 16, "Ir": 12}}, {"branches": 6, "range_cm-1": [251, 401], "kinetic_energy_percent": {"O": 87}}, {"branches": 6, "range_cm-1": [512, 693], "kinetic_energy_percent": {"O": 96}}], "zero_point_energy_meV_per_atom": 49.2, "vibrational_free_energy_meV_per_atom": {"50 K": 49, "100 K": 46, "200 K": 32, "298 K": 9, "600 K": -102, "1000 K": -307}, "vibrational_entropy_J_per_K_mol_atoms": {"50 K": 2.3, "100 K": 8.3, "200 K": 18.9, "298 K": 26.8, "600 K": 42.6, "1000 K": 55.0}, "isochoric_heat_capacity_J_per_K_mol_atoms": {"50 K": 5.4, "100 K": 12.0, "200 K": 18.3, "298 K": 21.1, "600 K": 23.8, "1000 K": 24.5}, "isochoric_specific_heat_at_298_K_J_per_g_K": 0.342, "mean_on_site_force_constant_N_per_m": {"Ba": 98, "Mn": 102, "Ir": 579, "O": 146}, "rms_displacement_along_one_axis_at_298_K_Å": {"Ba": 0.079, "Mn": 0.081, "Ir": 0.054, "O": 0.104}, "rms_displacement_along_one_axis_at_0_K_Å": {"Ba": 0.036, "Mn": 0.044, "Ir": 0.026, "O": 0.065}}, "structure": {"cell": {"a": 8.161}, "sites": [["Ba", "8c", 0.25, 0.25, 0.25], ["Mn", "4a", 0, 0, 0], ["Ir", "4b", 0.5, 0.5, 0.5], ["O", "24e", 0.2622, 0, 0]], "relaxed_in": "r²SCAN+U (U = 1.7 eV on Mn)", "starting_structure": "a calculated one from the Alexandria database"}, "ground_state": {"method": "r²SCAN+U", "program": "dft", "energy_above_hull_meV_per_atom": 21, "magnetic_order": "ferrimagnetic"}, "notes_on_the_results": {"notes": ["With so small a gap the electrons are smeared by 0.15 eV, as a metal's are, which can put some of them across it.", "The band gap in r²SCAN+U is too small for Born charges, so the LO–TO splitting is left out near Γ, and the top of each band of modes may be too low. So may the highest frequency, and any gap between the bands may be too wide or not be real.", "The zone's boundary is listed only where a wave doubles the cell. The softest mode there has 52% of its kinetic energy on Ba, 34% on Ir and 15% on O, and moves the atoms mostly across the wavevector.", "The remaining notes are on the crystal's structure and ground state.", "The crystal has moments on Ir, which has no U, and in our tests on such compounds so narrow a gap in r²SCAN+U was typically a seventh of HSE06's."]}, "run_times": {"this_property": ["r²SCAN+U single point (10 atoms, 8×8×8 k-mesh, spin-polarised): 17 s on 4 vCPUs (AMD EPYC).", "r²SCAN+U single point, 12 runs (spin-polarised): from 27 s (10 atoms, 8×8×8 k-mesh) to 69 s (20 atoms, 256 k-points) on 16 vCPUs (AMD EPYC), summing to 10 min.", "phonopy, phonon spectrum and thermal properties from given force constants (10 atoms): 2 s on 4 vCPUs (AMD EPYC).", "phonopy, phonon density of states from given force constants (10 atoms): 2 s on 4 vCPUs (AMD EPYC).", "phonopy, phonon dispersion from given force constants (10 atoms): 2 s on 4 vCPUs (AMD EPYC).", "Together these used 2.8 vCPU-hours."]}}